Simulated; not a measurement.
{"formula": "Ba2OSe", "space_group": "Pmn2_1", "property": "point defect", "of": {"defect": "interstitial O"}, "method": {"name": "r²SCAN+rVV10 supercell at one k-point, searched from several starting structures in PBEsol, relaxed in VASP, given its energies by single points in our DFT code, corrected for its size, and set against HSE06's band edges", "program": "VASP 6.6.1 for the supercells' structures, with our DFT code for their energies, our DFT code for the band edges and the permittivity, and pydefect 0.10.1 for the correction", "known_error": "This sort of defect wasn't checked systematically, but donors' levels deeper than 0.1 eV were 0.4 eV from measured ones on average, and anion vacancies' 0.6 eV, and localised holes were up to 0.8 eV too deep; formation energies were 0.5 eV off for Schottky and Frenkel pairs, nearly all in halides, and a like calculation of neutral oxygen vacancies was 0.8 eV off. All those tests but the oxygen vacancies' had VASP's energies for the supercells, and not our DFT code's. The cells weren't relaxed again in our DFT code, which would usually change the energies only slightly. A capture's relaxation and emission peak are more sensitive to that."}, "notes": ["Charges from +2 to −2 were calculated, in a supercell of 48 atoms whose images lie 10.7 Å apart. There, at one mean-value k-point, away from Γ, VASP relaxed 16 defect structures with PBEsol, and then, with r²SCAN+rVV10, the best at each charge that the defect held. A relaxation stops, often at its first step in the second functional, once it is predicted to gain under 4 meV more in the first or 8 meV in the second, and that gain is counted. One that runs out of steps may have up to 50 meV left. The size correction (after Kumagai and Oba) uses a static permittivity of 13 to 22 by axis.", "The remaining notes are on the crystal's structure and ground state.", "The gap in r²SCAN+rVV10 is typically 20 to 30% too narrow, by our tests."], "caution": "Some of these results are doubtful; see the notes after them.", "structure": {"cell": {"a": 4.107, "b": 8.483, "c": 6.553}, "sites": [["Ba", "2a", 0, 0.07, 0], ["Ba", "2a", 0, 0.6508, 0.0856], ["O", "2a", 0, 0.1251, 0.6207], ["Se", "2a", 0, 0.6479, 0.5933]], "relaxed_in": "r²SCAN+rVV10", "starting_structure": "a calculated one from the Open Quantum Materials Database"}, "values": {"host_band_gap_eV": 2.9, "stable_charges": [0, -1, -2], "further_charges_may_be_stable": true, "transition_levels": [{"charges": "0/-1", "above_valence_band_eV": null, "below_conduction_band_eV": null}, {"charges": "-1/-2", "above_valence_band_eV": 1.48, "below_conduction_band_eV": 1.42, "kind": "hole localised at the defect"}], "formation_energy_with_fermi_level_at_valence_band_top_eV": {"+2": 1.44, "0": 1.01, "-1": 2.12, "-2": 3.6}, "formation_energy_with_fermi_level_in_mid_gap_eV": 0.67, "growth_for_these_energies": {"favours_the_defect": "most", "chemical_potentials_from_elements_at_0_K_eV": {"O": -1.94}, "in_equilibrium_with": ["the phases into which the crystal would decompose, in its place", "solid BaSe from the Materials Project", "solid BaSeO₃ from the Materials Project"]}, "opposite_growth": {"chemical_potentials_from_elements_at_0_K_eV": {"O": -5.66}, "in_equilibrium_with": ["the phases into which the crystal would decompose, in its place", "elemental Ba", "solid BaO from the Materials Project"], "adds_to_formation_energy_eV": 3.72}, "unpaired_electrons": {"0": 0, "-1": 1, "-2": 0}, "capture_of_a_carrier": {"charge_before": -1, "captures": "electron", "zero_phonon_line_eV": 1.42, "relaxation_energy_eV": 1.32, "mean_phonon_energy_meV": null, "huang_rhys_factor": null, "classical_barrier_to_nonradiative_capture_eV": null, "emission_peak_if_radiative_eV": null, "emission_width_at_300_K_eV": null}}, "ground_state": {"method": "r²SCAN+rVV10", "program": "our DFT code", "energy_above_hull_meV_per_atom": 104, "magnetic_order": "none"}, "notes_on_the_results": {"notes": ["Aligned by the mean electrostatic potential, HSE06's valence-band top lies 0.37 eV below r²SCAN+rVV10's, and its conduction-band bottom 0.29 eV above r²SCAN+rVV10's, whose gap is 2.24 eV with the supercell's settings. Unless it is said below, a deep level stays put while those edges move, so its depth changes by that edge's shift.", "The formation energies and levels are from single points in our DFT code with r²SCAN+rVV10, at the same k-point, on the structures that VASP relaxed: the perfect cell's and the defect's at charges of +2, +1, 0, −1 and −2, and also as the trapped hole distorts it. The elements' energies are our DFT code's too, as the chemical potentials are. The structures, the spins, the orbitals that decide which states count and the relaxation that follows a capture are VASP's. So are r²SCAN's own gap and band edges above, and the energy by which the perfect crystal traps a carrier, which therefore compares only roughly with the energies here.", "The level (0/−1) isn't settled, since if the localised hole comes out too deep, it comes out too near the valence band. The crossing (0/−2) doesn't depend on that, and lies 1.30 eV above the valence-band top. At the level (−1/−2) the hole is localised on a pair of O that were 3.14 Å apart. Its energy is taken from the orbital that it empties, in the distorted cell with that orbital filled, since r²SCAN would spread it out, and moves with the valence-band top from r²SCAN to HSE06. No positive state was found to be stable in the gap (though the crossing (+2/0) lies only 0.22 eV inside the valence band).", "At a charge of −2, it has 4 Ba at 2.38 to 2.50 Å and 2 O at 2.87 Å. At a charge of 0, it has 1 Se at 1.87 Å. At a charge of −1 the defect has the localised hole. It is shared by two O, which close from 3.14 to 2.23 Å and hold 43% and 40% of its orbital.", "At a charge of +2 it or the atoms near it can rearrange, but the best such structure that was found misses being stable by 0.44 eV where it comes nearest: it has 2 Se at 1.94 Å.", "These energies put the crystal 104 meV per atom above its competing phases of other formulas, so it is taken as level with them, which narrows the chemical potentials' range or fixes them. From its element at 0 K, whatever else that would form, it costs 1.94 eV less.", "At a charge of −1 the defect can capture an electron from the conduction-band bottom, which frees 1.42 eV. The atoms then rearrange, by 12.3 amu^½ Å in mass-weighted distance, and give 1.32 eV to phonons, so the emission peaks at 0.10 eV. Of that relaxation, 0.21 eV is the correction for the cell's size, mostly for the ions' polarisation beyond it. The motion and its forces are only those within the cell. An atom moves by 1.5 Å or more, so that distance is too long if a like site lies nearer. By the forces that set off that motion, the phonons' mean energy is 44 meV, and so the Huang–Rhys factor is 30. That makes the band 0.57 eV wide at half its height in the cold, and 0.68 eV at 300 K. The two states' parabolas cross 0.00 eV up, which is the classical barrier to capture without light. Any error in HSE06's gap passes into these energies. One pair of parabolas doesn't describe so long a move, so the phonons' energy, the Huang–Rhys factor and the barrier can't be trusted. By these energies so much of what the capture frees goes to phonons that it would hardly give light, so its peak and width are only for information. In our tests in GaN, this method's emission peaks were 0.15 to 0.9 eV too low.", "These further numbers aren't settled. A state at a charge of +1 isn't counted, since this method can't put a further, loosely held hole on the same footing as the trapped first one. If it is counted, then by r²SCAN+rVV10's own states, at +2, +1, 0, −1 and −2, without the trapped one, (+1/0) lies 0.10 eV above the valence-band top.", "By this method a hole also traps itself in the perfect crystal, by 0.17 eV, so no more than the rest of its depth binds it to the defect.", "These numbers aren't settled, and are only for information. Counted from the valence-band top, the runs put the level (0/−1) at 1.11 eV.", "O₂ is taken as no richer than at 1000 K and 1 bar, and all else is at 0 K. With the Fermi level less than 1.10 eV below the conduction-band bottom its energy is below zero, so it would form until it had pushed the Fermi level back. No growth is in equilibrium with so unstable a crystal. Its own atoms' chemical potentials are on average 0.10 eV higher than those that are used, and one element's may be many times that, which would shift the formation energies, but not the levels.", "The charge −1 is stable by only 0.18 eV, which is within this method's error, so it may not be stable at all. Only its likeliest places were calculated, so a lower one may have been missed. Only the nearest neighbours are listed, so longer bonds may be left out. HSE06 often makes so wide a gap too narrow, by a few tenths of an eV or, in the widest, by over 2 eV, so levels may lie further from one edge or both than is given, and one just inside the true gap may be missed. The edges' error also passes into the formation energies of charged states, and of those with a shallow or localised carrier.", "The remaining notes are on the crystal's structure and ground state.", "Another structure of this formula, one built by analogy with a form of Ba₂OTe, in space group P4/nmm, lies 75 meV per atom below the crystal."]}, "run_times": {"this_property": ["Our DFT code, r²SCAN single point, 2 runs (8 atoms): 15 s (54 k-points) and 27 s (168 k-points) on 4 vCPUs (Intel Xeon).", "Our DFT code, r²SCAN single point with band energies, 3 runs (8 atoms): from 15 s (54 k-points, bands at 4 k-points) to 45 s (54 k-points, bands at 84 k-points) on 4 vCPUs (Intel Xeon), summing to 77 s.", "Our DFT code, HSE06 single point with band energies (8 atoms, 54 k-points, bands at 4 k-points): 80 s on 16 vCPUs (Intel Xeon).", "Our DFT code, r²SCAN DFPT Γ-point phonons, permittivity and Born charges with their ground state (8 atoms, 72 k-points, further k-points of its own for the field's response): 55 s on 16 vCPUs (Intel Xeon).", "pydefect, finite-size charge corrections, 25 runs: 2 to 4 s each on 4 vCPUs, summing to 63 s.", "Our DFT code, r²SCAN+rVV10 single point, 7 runs (1 k-point): from 41 s (49 atoms) to 89 s (49 atoms, spin-polarised, charged cell) on 4 vCPUs (Intel Xeon), summing to 6.7 min.", "Our DFT code, r²SCAN+rVV10 single point with band energies, 2 runs (8 atoms, 108 k-points): 24 s (bands at 16 k-points) and 32 s (bands at 4 k-points) on 4 vCPUs (Intel Xeon).", "Its runs, timed or not, include those on the perfect crystal, and any on an element, but not those behind its hull of competing phases."]}}